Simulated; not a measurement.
{"material": "amorphous Hf₇₉Ta₁₂Si₉ oxide", "family": "amorphous high-κ oxides", "design": {"base": "Hf", "second": "Ta", "second_percent": 12, "third": "Si", "third_percent": 9, "fourth": null, "fourth_percent": 0, "nitrogen": 0}, "nominal_atomic_percent": {"Hf": 25.82, "O": 67.32, "Si": 2.94, "Ta": 3.92}, "method": "One cell of this glass, which learned potentials quenched from the melt and DFT then relaxed. One cell's values scatter about the glass's. Springs kept the hot anions from pairing. So fast a quench leaves more disorder than a real glass has, and the composition may really crystallise or unmix. VASP then calculated the cells in r²SCAN+rVV10 at one k-point, without spin. A cell counts as relaxed if no force is over 0.15 eV/Å. A learned potential proposes how the ions follow a strain or a field, and directions in which it slides are pinned. That can leave one cell's modulus a fifth too high. The moduli are Voigt's averages, an upper bound. Neighbours are counted within 1.32 times the cation's usual distance to its three nearest anions, and their means are over the cations. The mean bond length averages each kind of bond's median. The formation energy is from the elements' crystals and molecules, whose runs had their own cutoff and k-meshes, with no correction. The electrons' responses are plain r²SCAN's. The spectrum is of independent electrons on a finer mesh, with the empty bands raised by HSE06's shift. Tauc's line is fitted where α is 30,000 to 200,000 per cm, and no gap is given where it ends well below the cells' lowest transitions. The index is at 633 nm, from ε∞ in a finite field, with that spectrum's dispersion.", "check_against_measurements": {"summary": "Against measurements on dense films and bulk glasses of oxides and oxynitrides, this method's mean error, and its root-mean-square error in a change, were: density 1% low and 5% (45 cases); Young's modulus 18% low and 21% (29 cases); index 1% high and 3% (34 cases); dielectric constant κ 3% low and 37% (76 cases); Tauc gap 13% low and 23% (31 cases, and 1 with no value). Over amorphous materials of all sorts, they were 1% high and 2% for 50 bond lengths, and 1% high and 13% for 53 coordination numbers. No formation energy or thermal conductivity was compared.", "properties": {"density": {"bar": "met", "least_change_taken_as_resolved": "12%"}, "Young's modulus": {"bar": "missed, with an error in a change of 21% (23% among films), against a bar of 11% and 64% for predicting no change", "least_change_taken_as_resolved": "26%"}, "refractive index": {"bar": "missed, with an error in a change of 4.1% among films, against a bar of 3.5% and 19% for predicting no change", "least_change_taken_as_resolved": "7%"}, "dielectric constant κ": {"bar": "missed, with an error in a change of 37% (45% among films), against a bar of 15% and 90% for predicting no change", "least_change_taken_as_resolved": "57%"}, "Tauc gap": {"bar": "missed, with an error in a change of 23%, against a bar of 9% and 39% for predicting no change", "least_change_taken_as_resolved": "26%"}, "mean bond length": {"bar": "missed, with an error in a change of 2.7% among films, against a bar of 2% and 22% for predicting no change", "least_change_taken_as_resolved": "4%"}, "mean coordination number": {"bar": "missed, with an error in a change of 13% (15% among films), against a bar of 10% and 69% for predicting no change", "least_change_taken_as_resolved": "17%"}}}, "atoms_in_the_cell": {"Hf": 26, "O": 68, "Si": 3, "Ta": 4}, "density_g_per_cm3": 8.561, "youngs_modulus_gpa": 152.178, "mean_coordination": 6.182, "mean_bond_length_angstrom": 2.064, "formation_energy_ev_per_atom": -3.568, "static_dielectric_constant": 14.993, "refractive_index": 2.037, "tauc_gap_ev": 5.195, "bulk_modulus_gpa": 133.544, "shear_modulus_gpa": 58.08, "electronic_dielectric_constant": 4.03, "hse06_gap_between_levels_at_gamma_ev": 5.148, "failures": [], "structure_from_the_learned_potential": {"cubic_cell_side_angstrom": 10.854, "positions_angstrom": {"Hf": [[4.184, 2.197, 7.457], [8.66, 1.714, 7.135], [10.043, 2.004, 10.531], [7.694, 0.114, 4.519], [5.401, 4.117, 5.141], [0.191, 6.417, 10.641], [7.43, 10.51, 1.262], [1.122, 9.492, 0.122], [8.742, 4.845, 5.014], [7.46, 3.092, 2.321], [1.451, 7.29, 2.63], [1.929, 1.44, 1.514], [7.918, 7.505, 6.43], [4.648, 0.699, 10.57], [0.336, 3.923, 2.966], [6.446, 6.426, 3.062], [5.583, 5.368, 7.934], [4.272, 1.241, 4.252], [3.801, 6.912, 4.788], [2.993, 8.283, 8.033], [9.087, 9.557, 9.677], [4.156, 3.965, 1.794], [5.282, 9.49, 5.952], [9.187, 7.976, 2.565], [7.596, 5.341, 0.018], [0.316, 6.861, 5.73]], "O": [[5.329, 2.733, 3.241], [5.54, 7.592, 1.696], [2.335, 3.419, 2.451], [1.538, 5.424, 9.606], [6.409, 6.537, 9.657], [3.849, 2.173, 0.753], [6.889, 9.997, 9.961], [8.467, 3.445, 0.566], [8.157, 6.964, 4.259], [0.749, 10.591, 7.01], [0.631, 10.755, 1.501], [0.818, 2.876, 4.674], [8.259, 2.186, 9.082], [5.986, 7.473, 7.298], [9.46, 3.355, 6.257], [8.101, 9.558, 3.043], [7.017, 4.529, 3.914], [7.229, 1.636, 5.766], [10.84, 7.994, 1.332], [7.634, 1.138, 2.733], [5.363, 10.325, 1.339], [4.915, 9.513, 8.019], [4.381, 5.555, 6.156], [5.674, 1.634, 8.908], [6.536, 4.073, 9.548], [8.104, 6.418, 1.763], [1.45, 7.522, 7.201], [10.779, 10.821, 9.699], [5.632, 7.72, 4.496], [3.523, 8.485, 6.041], [6.214, 4.643, 1.49], [5.659, 10.607, 4.223], [9.397, 5.62, 10.124], [2.365, 7.897, 0.711], [3.799, 6.515, 8.748], [3.278, 8.21, 3.027], [3.871, 2.856, 5.425], [3.004, 10.49, 0.581], [1.938, 6.36, 4.381], [2.079, 9.703, 9.083], [9.155, 3.493, 3.333], [8.89, 0.516, 0.218], [5.752, 3.484, 7.043], [10.489, 5.395, 4.259], [3.836, 4.066, 8.619], [0.72, 5.591, 1.694], [10.642, 2.09, 8.102], [4.602, 8.543, 10.29], [8.071, 8.244, 8.454], [0.0, 8.003, 3.842], [1.0, 4.942, 6.644], [9.062, 10.631, 7.806], [9.54, 0.387, 5.498], [2.091, 2.177, 7.254], [1.29, 1.857, 10.236], [10.672, 8.24, 9.766], [3.353, 0.97, 8.963], [2.778, 0.745, 3.197], [0.058, 2.54, 1.46], [4.35, 0.496, 6.233], [6.464, 1.767, 0.36], [4.565, 5.397, 3.472], [7.311, 9.439, 5.894], [9.88, 8.604, 6.228], [8.508, 8.849, 0.697], [9.445, 6.163, 6.505], [3.676, 5.068, 0.232], [7.059, 5.451, 6.328]], "Si": [[3.131, 5.206, 9.564], [10.114, 10.149, 6.594], [6.8, 2.477, 9.753]], "Ta": [[4.142, 8.748, 1.295], [6.142, 8.427, 9.089], [1.436, 0.764, 8.58], [0.621, 3.212, 6.472]]}}, "structure_relaxed_by_dft": {"cubic_cell_side_angstrom": 10.824, "positions_angstrom": {"Hf": [[4.188, 2.186, 7.444], [8.625, 1.721, 7.112], [10.015, 1.98, 10.491], [7.679, 0.12, 4.499], [5.392, 4.097, 5.133], [0.185, 6.405, 10.605], [7.405, 10.467, 1.273], [1.109, 9.477, 0.131], [8.717, 4.826, 4.996], [7.431, 3.077, 2.314], [1.448, 7.271, 2.622], [1.921, 1.451, 1.51], [7.893, 7.486, 6.398], [4.644, 0.684, 10.538], [0.325, 3.918, 2.949], [6.424, 6.41, 3.051], [5.571, 5.35, 7.913], [4.256, 1.232, 4.239], [3.781, 6.874, 4.787], [2.997, 8.266, 8.019], [9.053, 9.535, 9.65], [4.147, 3.94, 1.788], [5.268, 9.457, 5.92], [9.166, 7.946, 2.558], [7.571, 5.332, 0.019], [0.311, 6.848, 5.715]], "O": [[5.319, 2.711, 3.226], [5.545, 7.574, 1.676], [2.324, 3.414, 2.449], [1.526, 5.398, 9.573], [6.394, 6.527, 9.628], [3.84, 2.166, 0.746], [6.847, 9.98, 9.955], [8.427, 3.432, 0.553], [8.13, 6.952, 4.248], [0.76, 10.563, 6.984], [0.601, 10.744, 1.5], [0.815, 2.869, 4.649], [8.249, 2.18, 9.065], [5.965, 7.455, 7.267], [9.44, 3.352, 6.247], [8.085, 9.522, 3.047], [6.997, 4.515, 3.894], [7.202, 1.668, 5.721], [10.818, 7.979, 1.322], [7.628, 1.13, 2.722], [5.34, 10.295, 1.343], [4.899, 9.496, 7.99], [4.37, 5.532, 6.155], [5.68, 1.62, 8.888], [6.515, 4.067, 9.522], [8.093, 6.379, 1.763], [1.448, 7.506, 7.191], [10.744, 10.803, 9.684], [5.619, 7.688, 4.492], [3.518, 8.449, 6.03], [6.187, 4.626, 1.482], [5.65, 10.574, 4.197], [9.369, 5.595, 10.083], [2.359, 7.865, 0.704], [3.788, 6.487, 8.718], [3.282, 8.175, 3.022], [3.867, 2.849, 5.419], [2.987, 10.458, 0.59], [1.926, 6.326, 4.361], [2.074, 9.684, 9.063], [9.128, 3.472, 3.331], [8.841, 0.503, 0.207], [5.756, 3.469, 7.032], [10.445, 5.402, 4.219], [3.827, 4.037, 8.596], [0.71, 5.58, 1.676], [10.612, 2.08, 8.076], [4.558, 8.519, 10.241], [8.042, 8.234, 8.429], [0.005, 7.99, 3.837], [1.0, 4.937, 6.619], [9.034, 10.605, 7.787], [9.509, 0.406, 5.488], [2.096, 2.165, 7.236], [1.3, 1.849, 10.211], [10.637, 8.23, 9.735], [3.362, 0.967, 8.942], [2.768, 0.724, 3.181], [0.046, 2.541, 1.446], [4.339, 0.489, 6.21], [6.439, 1.766, 0.38], [4.551, 5.375, 3.466], [7.294, 9.428, 5.887], [9.845, 8.581, 6.212], [8.472, 8.801, 0.694], [9.417, 6.139, 6.484], [3.668, 5.058, 0.234], [7.039, 5.434, 6.305]], "Si": [[3.119, 5.182, 9.534], [10.089, 10.127, 6.575], [6.793, 2.476, 9.744]], "Ta": [[4.121, 8.722, 1.289], [6.119, 8.41, 9.06], [1.446, 0.761, 8.556], [0.626, 3.202, 6.451]]}}, "run_times": ["melt and quench on the learned potential PET-MAD-S 1.6 (with VASP's single points, to correct its pressure), 6 runs (101 atoms): 5,236 to 7,886 s each on 4 vCPUs (AMD EPYC).", "r²SCAN+rVV10 relaxation in VASP, 6 runs (101 atoms): 367 to 2,487 s each on 16 vCPUs (AMD EPYC).", "r²SCAN response to a field in VASP, 4 runs (101 atoms): 1,409 to 1,572 s each on 16 vCPUs (AMD EPYC).", "r²SCAN+rVV10 force constants in VASP, 4 runs (101 atoms): 543 to 903 s each on 16 vCPUs (AMD EPYC).", "r²SCAN+rVV10 elastic constants in VASP, 6 runs (101 atoms): 946 to 1,962 s each on 16 vCPUs (AMD EPYC, Intel Xeon).", "HSE06 levels in VASP, 4 runs (101 atoms): 276 to 334 s each on 16 vCPUs (AMD EPYC).", "r²SCAN optical spectrum in VASP, 4 runs (101 atoms): 590 to 1,024 s each on 16 vCPUs (AMD EPYC)."]}